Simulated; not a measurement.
{"material": "amorphous Ge₃₀As₁₁Se₅₂S₇", "family": "selector and phase-change alloys", "design": {"base": "Se", "second": "As", "second_percent": 11, "third": "S", "third_percent": 7, "fourth": "Ge", "fourth_percent": 30}, "nominal_atomic_percent": {"As": 11.0, "Ge": 30.0, "S": 7.0, "Se": 52.0}, "method": "One cell of this glass, which learned potentials quenched from the melt and DFT then relaxed. One cell's values scatter about the glass's. The melts were cooled under a load, which was chosen to bring six trial glasses near their measured densities. So fast a quench leaves more disorder than a real glass has, and the composition may really crystallise or unmix. VASP then calculated the cells in r²SCAN+rVV10 at one k-point, without spin. A cell counts as relaxed if no force is over 0.15 eV/Å. A learned potential proposes how the ions follow a strain or a field, and directions in which it slides are pinned. That can leave one cell's modulus a fifth too high. The moduli are Voigt's averages, an upper bound. Neighbours are counted within 0.4 Å of the sum of their covalent radii but not across four-membered rings, and their means are over the atoms. The mean bond length averages each kind of bond's median. The formation energy is from the elements' crystals and molecules, whose runs had their own cutoff and k-meshes, with no correction. The electrons' responses are plain r²SCAN's. The spectrum is of independent electrons on a finer mesh, with the empty bands raised by HSE06's shift. Tauc's line is fitted where α is 100,000 to 400,000 per cm. The index is at 1550 nm, from that spectrum alone. The index leaves out the defects' absorption, below the Tauc gap or under 0.25 eV in r²SCAN. A nearly gapless cell's index can be a fifth from the others'.", "check_against_measurements": {"summary": "Against measurements on chalcogenide films and glasses, this method's mean error, and its root-mean-square error in a change, were: density 3% low and 4% (32 cases, and 1 with no value); Young's modulus 14% low and 20% (32 cases); index 7% high and 11% (18 cases); dielectric constant κ 4% high and 24% (8 cases, and 2 with no value); Tauc gap 22% low and 29% (27 cases). Over amorphous materials of all sorts, they were 1% high and 2% for 50 bond lengths, and 1% high and 13% for 53 coordination numbers. Between like materials the Tauc gap did no better than predicting no change. There were too few cases to judge dielectric constant κ. No formation energy or thermal conductivity was compared.", "properties": {"density": {"bar": "met", "least_change_taken_as_resolved": "10%"}, "Young's modulus": {"bar": "missed, with an error in a change of 20%, against a bar of 13% and 44% for predicting no change", "least_change_taken_as_resolved": "22%"}, "refractive index": {"bar": "missed, with an error in a change of 11%, against a bar of 3.5% and 22% for predicting no change", "least_change_taken_as_resolved": "13%"}, "mean bond length": {"bar": "missed, with an error in a change of 2.7% among films, against a bar of 2% and 22% for predicting no change", "least_change_taken_as_resolved": "4%"}, "mean coordination number": {"bar": "missed, with an error in a change of 13% (15% among films), against a bar of 10% and 69% for predicting no change", "least_change_taken_as_resolved": "17%"}}, "failed": {"Tauc gap, between like materials": "an error in a change of 29%, against a bar of 9% and 24% for predicting no change"}}, "atoms_in_the_cell": {"As": 10, "Ge": 30, "S": 7, "Se": 51}, "density_g_per_cm3": 4.29, "youngs_modulus_gpa": 21.059, "mean_coordination": 2.673, "mean_bond_length_angstrom": 2.383, "formation_energy_ev_per_atom": -0.167, "static_dielectric_constant": 10.302, "refractive_index": 2.714, "tauc_gap_ev": 1.519, "bulk_modulus_gpa": 15.97, "shear_modulus_gpa": 8.225, "electronic_dielectric_constant": 7.029, "hse06_gap_between_levels_at_gamma_ev": 1.452, "failures": [], "structure_from_the_learned_potential": {"cubic_cell_side_angstrom": 14.147, "positions_angstrom": {"As": [[0.647, 7.051, 5.301], [0.882, 9.628, 10.927], [0.561, 9.144, 13.346], [11.263, 3.358, 12.259], [5.387, 2.8, 9.446], [12.891, 7.521, 12.816], [13.344, 0.77, 7.305], [6.395, 11.497, 2.321], [6.569, 7.94, 2.191], [13.418, 4.742, 7.846]], "Ge": [[6.86, 0.427, 1.704], [8.221, 9.128, 9.503], [5.082, 12.248, 6.199], [2.419, 0.974, 9.62], [4.653, 4.723, 5.989], [12.221, 11.834, 11.927], [7.26, 9.08, 12.926], [5.485, 5.588, 13.938], [7.931, 10.519, 4.051], [1.433, 11.893, 11.711], [2.212, 10.333, 6.216], [4.963, 1.542, 7.365], [10.437, 3.637, 7.664], [2.849, 7.422, 4.129], [10.723, 0.625, 5.785], [9.92, 2.574, 1.323], [4.283, 7.292, 8.082], [10.625, 0.914, 12.508], [8.795, 12.096, 11.601], [13.062, 10.416, 4.481], [3.316, 13.81, 0.085], [10.846, 5.678, 10.898], [10.21, 11.503, 4.134], [1.851, 5.971, 0.891], [12.645, 4.8, 1.183], [3.314, 4.18, 9.275], [0.74, 0.274, 1.953], [6.761, 8.505, 6.701], [3.115, 13.575, 4.07], [6.073, 6.364, 10.761]], "S": [[3.615, 6.22, 10.206], [9.591, 13.682, 4.26], [4.418, 5.813, 4.048], [13.087, 3.437, 13.6], [10.369, 11.381, 13.065], [11.499, 13.655, 7.558], [0.468, 4.864, 2.267]], "Se": [[13.949, 11.83, 13.57], [4.514, 0.945, 10.708], [5.154, 7.841, 12.909], [3.477, 11.313, 7.893], [6.133, 5.602, 7.619], [9.397, 3.933, 13.609], [12.261, 14.064, 11.149], [1.469, 3.081, 10.311], [6.341, 13.824, 7.578], [5.301, 1.033, 0.042], [11.991, 11.317, 2.554], [9.244, 4.381, 9.518], [0.686, 11.887, 5.181], [2.696, 7.969, 1.802], [11.811, 6.976, 0.724], [5.846, 9.242, 9.169], [8.216, 12.679, 1.256], [9.278, 11.309, 9.43], [8.126, 8.096, 4.034], [7.902, 2.379, 2.551], [0.935, 8.549, 7.135], [3.601, 12.111, 12.524], [11.254, 3.826, 2.846], [5.817, 13.551, 3.604], [2.542, 4.75, 7.055], [11.238, 10.435, 5.996], [9.024, 7.977, 7.672], [0.954, 13.266, 9.82], [2.566, 12.42, 1.894], [12.806, 10.236, 10.246], [7.06, 5.686, 1.569], [6.667, 11.269, 12.251], [12.98, 6.08, 9.742], [10.898, 0.507, 0.702], [8.275, 9.119, 0.906], [2.279, 1.561, 3.403], [2.642, 0.982, 7.252], [3.871, 9.493, 4.716], [0.975, 6.499, 12.836], [5.473, 2.624, 5.307], [13.571, 8.272, 3.64], [12.819, 1.525, 5.104], [3.477, 4.389, 0.268], [1.563, 1.103, 13.812], [8.447, 0.305, 11.724], [11.574, 5.237, 6.357], [7.372, 10.977, 6.314], [6.307, 4.316, 12.181], [9.071, 2.218, 6.397], [12.424, 2.637, 8.753], [8.84, 8.002, 11.536]]}}, "structure_relaxed_by_dft": {"cubic_cell_side_angstrom": 14.059, "positions_angstrom": {"As": [[0.618, 7.101, 5.027], [0.963, 9.372, 10.847], [0.225, 8.293, 13.005], [11.108, 3.105, 12.098], [5.337, 2.791, 9.304], [11.948, 7.84, 12.331], [13.011, 0.797, 7.619], [6.374, 11.302, 2.28], [6.674, 7.844, 2.212], [13.548, 4.69, 7.677]], "Ge": [[6.804, 0.377, 1.789], [8.22, 8.827, 9.394], [4.995, 12.14, 6.185], [2.407, 0.86, 9.674], [4.66, 4.684, 5.877], [12.237, 11.634, 11.954], [7.278, 8.858, 12.849], [5.454, 5.429, 13.975], [7.946, 10.501, 4.044], [1.464, 11.603, 11.85], [2.236, 10.302, 6.132], [4.871, 1.478, 7.279], [10.394, 4.006, 7.867], [2.874, 7.479, 3.96], [10.368, 0.851, 6.07], [9.811, 2.49, 1.308], [4.39, 7.245, 7.913], [10.515, 0.73, 12.48], [8.791, 11.848, 11.479], [13.039, 10.557, 4.464], [3.243, 13.788, 0.111], [11.99, 5.607, 10.949], [10.136, 11.656, 4.283], [1.922, 5.866, 0.8], [12.514, 4.761, 0.925], [3.26, 4.147, 9.142], [0.496, 0.638, 1.623], [6.737, 8.37, 6.474], [2.871, 0.026, 3.996], [5.993, 6.222, 10.761]], "S": [[3.572, 6.214, 10.01], [9.233, 13.718, 4.598], [4.519, 5.916, 4.006], [12.932, 3.11, 13.511], [10.311, 11.168, 12.999], [11.041, 13.83, 7.916], [0.334, 5.03, 2.164]], "Se": [[13.901, 11.672, 13.631], [4.538, 0.95, 10.663], [5.123, 7.68, 12.9], [3.499, 11.065, 7.918], [6.19, 5.432, 7.52], [9.226, 3.709, 13.419], [12.231, 13.856, 11.157], [1.451, 3.043, 10.226], [6.32, 13.73, 7.513], [5.254, 1.071, 0.152], [11.894, 11.644, 2.68], [9.602, 5.152, 9.724], [0.746, 11.976, 5.246], [2.727, 7.939, 1.625], [11.391, 6.787, 0.364], [5.857, 9.069, 9.094], [8.199, 12.576, 1.264], [9.324, 10.968, 9.35], [8.267, 8.054, 4.037], [7.866, 2.319, 2.645], [0.92, 8.493, 6.936], [3.642, 11.969, 12.644], [11.202, 3.802, 2.708], [5.686, 13.312, 3.567], [2.525, 4.651, 6.883], [11.269, 10.533, 6.052], [8.996, 7.848, 7.445], [1.049, 12.977, 9.892], [2.258, 12.654, 1.972], [12.87, 10.186, 10.123], [7.229, 5.643, 1.51], [6.653, 10.979, 12.069], [13.571, 6.432, 9.269], [10.69, 0.339, 0.777], [8.325, 9.063, 0.886], [1.943, 2.026, 3.138], [2.561, 0.823, 7.278], [3.788, 9.624, 4.455], [1.23, 6.114, 12.63], [5.314, 2.518, 5.17], [13.519, 8.484, 3.425], [12.56, 1.499, 5.375], [3.612, 4.228, 0.825], [1.611, 1.189, 13.45], [8.4, 0.128, 11.525], [11.639, 5.271, 6.301], [7.256, 10.866, 6.306], [6.099, 4.145, 12.157], [8.858, 2.593, 6.726], [12.315, 2.878, 8.949], [8.759, 7.658, 11.463]]}}, "run_times": ["melt and quench on a learned NEP in LAMMPS, and an anneal on PET-MAD-S 1.6, 6 runs (96 to 102 atoms): 746 to 1,309 s each on 4 vCPUs (AMD EPYC, Intel Xeon).", "r²SCAN+rVV10 relaxation in VASP, 6 runs (96 to 102 atoms): 587 to 2,368 s each on 16 vCPUs (AMD EPYC, Intel Xeon).", "r²SCAN response to a field in VASP, 4 runs (96 to 102 atoms): 1,325 to 2,549 s each on 16 vCPUs (AMD EPYC, Intel Xeon).", "r²SCAN+rVV10 force constants in VASP, 4 runs (96 to 102 atoms): 668 to 931 s each on 16 vCPUs (AMD EPYC, Intel Xeon).", "r²SCAN+rVV10 elastic constants in VASP, 6 runs (96 to 102 atoms): 798 to 1,647 s each on 16 vCPUs (AMD EPYC, Intel Xeon).", "HSE06 levels in VASP, 4 runs (96 to 102 atoms): 148 to 238 s each on 16 vCPUs (AMD EPYC, Intel Xeon).", "r²SCAN optical spectrum in VASP, 4 runs (96 to 102 atoms): 532 to 924 s each on 16 vCPUs (AMD EPYC, Intel Xeon)."]}